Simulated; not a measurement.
{"formula": "Fe11Ga13O32", "space_group": "P-1", "property": "relaxed structure and formation energy", "method": {"name": "r²SCAN+U (U = 2.5 eV on Fe)", "program": "dft", "known_error": "On oxides and halides with a U in our tests, it missed measured formation enthalpies by 0.03 eV per atom and volumes by 1% on average. Its competing phases and elements may have used any of our builds. Put on one zero, their energies agreed within 0.13 meV per atom in nine of ten, but about one magnetic run in fifty ended in another state."}, "notes": ["A learned potential took the relaxation's first steps, and DFT finished it. No distortion of lower symmetry was looked for, except any that an order of spins or orbitals brings, so the crystal may be unstable against one.", "The hull is built from a list of measured and predicted phases of these elements, in the same method. Most of those were relaxed by a learned potential and then loosely by DFT, which in a few left the potential's cell as it was.", "The energies of the metals with a U, and of O₂, F₂ and Cl₂, each have a shift that is fitted to measured formation enthalpies.", "A label such as Fe1 counts that element's sites, in the structure's order.", "The formation energy is relative to Fe's fitted energy, α-Ga and O₂'s fitted energy.", "In our tests on oxides, the gap in r²SCAN with a U missed measured ones by 0.5 eV on average, and was about as often too wide as too narrow.", "r²SCAN+U can choose the wrong magnetic order, or give one to a crystal that really has none.", "With a U, an order of the d orbitals can distort a crystal far more than it really does."], "caution": "Some of these results are doubtful; see the notes after them.", "values": {"formation_energy_eV_per_atom": -1.911, "energy_above_hull_meV_per_atom": 16, "band_gap_eV": 0.62, "gap_is_direct": false, "least_direct_gap_eV": 0.67, "density_g_per_cm3": 5.74, "volume_Å3_per_atom": 10.5, "magnetic_order": "ferrimagnetic", "kind_of_order_is_decided_in_this_method": false, "dimensions_of_bonding": 3, "is_polar": false, "nearest_neighbours_Å": {"Ga–O": 1.84, "Fe–O": 2.01}, "neighbours": {"Fe1 and Fe3": "6 O at 2.01 to 2.07 Å [FeO₆ octahedron, angles 84 to 96°]", "Fe2, Fe4, Fe5 and Fe6": "6 O at 2.06 to 2.15 Å [FeO₆ octahedron, angles 82 to 98°]", "Ga1, Ga3 and Ga5": "6 O at 1.97 to 2.05 Å [GaO₆ octahedron, angles 84 to 95°]", "Ga2, Ga4, Ga6 and Ga7": "4 O at 1.84 to 1.90 Å [GaO₄ tetrahedron]", "O1 and O13": "3 Ga at 1.89 to 2.02 Å and 1 Fe at 2.14 Å", "O2, O3, O4, O5, O8, O9, O10, O11, O12, O15 and O16": "2 Ga at 1.86 to 2.05 Å and 2 Fe at 2.05 to 2.15 Å", "O6, O7 and O14": "1 Ga at 1.84 to 1.85 Å and 3 Fe at 2.01 to 2.11 Å"}, "shortest_distances_of_other_pairs_Å": {"Fe–Fe": 2.88, "Fe–Ga": 2.93, "Ga–Ga": 2.99}, "lowest_mixture_of_other_formulas": [{"formula": "FeGa2O4", "space_group": "I4_1/amd", "share_of_atoms": 0.812, "formation_energy_eV_per_atom": -1.991, "structure_is_by_analogy": true}, {"formula": "Fe3O4", "space_group": "Imma", "share_of_atoms": 0.188, "formation_energy_eV_per_atom": -1.65, "structure_is_from": "the Materials Project"}], "energy_above_that_mixture_meV_per_atom": 16}, "structure": {"cell": {"a": 5.838, "b": 5.885, "c": 19.864, "alpha": 82.14, "beta": 81.63, "gamma": 60.85}, "sites": [["Fe", "1a", 0, 0, 0], ["Fe", "2i", 0.1264, 0.1212, 0.1234], ["Fe", "2i", 0.1265, 0.6253, 0.6255], ["Fe", "2i", 0.3752, 0.8766, 0.8755], ["Fe", "2i", 0.3772, 0.8766, 0.3738], ["Fe", "2i", 0.3807, 0.3736, 0.3742], ["Ga", "1h", 0.5, 0.5, 0.5], ["Ga", "2i", 0.0922, 0.0954, 0.7231], ["Ga", "2i", 0.1274, 0.6223, 0.1241], ["Ga", "2i", 0.1481, 0.1625, 0.5282], ["Ga", "2i", 0.2514, 0.2519, 0.2489], ["Ga", "2i", 0.3363, 0.3557, 0.9708], ["Ga", "2i", 0.4061, 0.3998, 0.7806], ["O", "2i", 0.0442, 0.5605, 0.813], ["O", "2i", 0.0488, 0.0801, 0.818], ["O", "2i", 0.0602, 0.0837, 0.3089], ["O", "2i", 0.0639, 0.5513, 0.3109], ["O", "2i", 0.1675, 0.1976, 0.9374], ["O", "2i", 0.1797, 0.1894, 0.4337], ["O", "2i", 0.1827, 0.7021, 0.9397], ["O", "2i", 0.209, 0.6702, 0.4401], ["O", "2i", 0.3013, 0.3253, 0.066], ["O", "2i", 0.3061, 0.8029, 0.0619], ["O", "2i", 0.309, 0.8063, 0.5607], ["O", "2i", 0.3107, 0.3309, 0.5605], ["O", "2i", 0.4166, 0.4447, 0.1874], ["O", "2i", 0.4263, 0.4374, 0.686], ["O", "2i", 0.4282, 0.9543, 0.1909], ["O", "2i", 0.4505, 0.9188, 0.6928]], "relaxed_in": "r²SCAN+U (U = 2.5 eV on Fe)", "before_relaxation": {"source": "a calculated one from the Materials Project", "space_group": "C2/m", "cell": {"a": 10.376, "b": 5.854, "c": 20.197, "beta": 100.82}, "sites": [["Fe", "2a", 0, 0, 0], ["Fe", "4i", 0.377, 0, 0.6256], ["Fe", "8j", 0.1202, 0.2394, 0.121], ["Fe", "8j", 0.1252, 0.2566, 0.6257], ["Ga", "2d", 0, 0.5, 0.5], ["Ga", "4i", 0.087, 0, 0.2778], ["Ga", "4i", 0.1293, 0, 0.8757], ["Ga", "4i", 0.1586, 0, 0.4725], ["Ga", "4i", 0.2525, 0, 0.7509], ["Ga", "4i", 0.339, 0, 0.0301], ["Ga", "4i", 0.4109, 0, 0.2179], ["O", "4i", 0.0515, 0, 0.1825], ["O", "4i", 0.0728, 0, 0.6901], ["O", "4i", 0.1864, 0, 0.0629], ["O", "4i", 0.1895, 0, 0.5662], ["O", "4i", 0.3084, 0, 0.9349], ["O", "4i", 0.3185, 0, 0.4396], ["O", "4i", 0.4277, 0, 0.812], ["O", "4i", 0.4386, 0, 0.3123], ["O", "8j", 0.0583, 0.2621, 0.4388], ["O", "8j", 0.0657, 0.2387, 0.935], ["O", "8j", 0.1903, 0.2597, 0.3097], ["O", "8j", 0.1914, 0.2334, 0.8145]]}}, "notes_on_the_results": {"notes": ["The crystal's relaxation began in space group C2/m with 56 atoms in the primitive cell, and didn't keep that symmetry.", "Through their 6 O, Fe1, Fe3, Fe5 and Fe6 each share edges with 4 Fe and 2 Ga, and corners with 6 Ga. Through their 6 O, Fe2 and Fe4 each share edges with 3 Fe and 3 Ga, and corners with 6 Ga. Through its 4 to 6 O, each Ga shares edges with 0 to 6 Fe and 0 to 1 Ga, and corners with 0 to 9 Fe and 3 to 6 Ga (Ga–O–Ga 123 to 127°).", "Another structure of this formula, one from the Materials Project in space group C2, is level with the crystal, and has nearly the same volume.", "The magnetic order is undecided, since the lowest states are too close to rank with confidence.", "The gap depends on the order: in r²SCAN+U and on the same k-points, another state, with a net moment of 47.0 μB per formula unit, has a gap that is 0.07 eV narrower.", "Occupations of the d shells' natural orbitals, out of 1 for each spin, with U = 2.5 eV on Fe: Fe1, majority 1.00 × 3, 0.99 × 2 and minority 0.26, 0.24, 0.18, 0.09, 0.05; Fe5, majority 1.00 × 2, 0.99 × 3 and minority 0.98, 0.13, 0.10, 0.04, 0.03; Fe2, majority 1.00 × 3, 0.99 × 2 and minority 0.92, 0.14, 0.11, 0.04, 0.03; Fe4, majority 1.00 × 2, 0.99 × 3 and minority 0.98, 0.13, 0.10, 0.04, 0.03. Other sites are left out.", "The electrons with a U may settle in several states, and this is the lowest that a search found in this cell. The orbitals with a U have less symmetry than the starting structure, and the atoms were free to follow.", "The band gap runs from the top of the valence bands at the zone-boundary point k = (0, 0.5, 0.5) in the minority spin to the bottom of the conduction bands at the zone-boundary point k = (0.5, 0, 0.5) in the other. The least direct gap within one spin lies at the zone-boundary point k = (0.5, 0, 0.5). Here k is in the reciprocal axes of the conventional cell."]}, "run_times": {"relaxation_and_ground_state": ["The learned potential PET-OMat, first guess at the structure, which DFT may not use (56 atoms): 31 s on 4 vCPUs (Intel Xeon).", "r²SCAN+U single point, 5 runs (56 atoms, spin-polarised): from 1.8 min (16 k-points) to 86 min (80 k-points) on 4 vCPUs, summing to 1.7 h.", "r²SCAN+U single point, 170 runs: from 23 s (56 atoms, 60 k-points, light settings) to 27 min (56 atoms, 60 k-points, spin-polarised, light settings) on 16 vCPUs, summing to 8.7 h.", "r²SCAN+U search for the lowest filling of the orbitals, with its SCF unconverged (56 atoms, 9 k-points, spin-polarised, light settings): 16 min on 4 vCPUs (Intel Xeon Platinum 8488C).", "r²SCAN+U relaxation, 18 runs (spin-polarised): from 96 s (56 atoms, 84 k-points, 2 steps) to 34 min (112 atoms, 49 k-points, 8 steps) on 16 vCPUs, summing to 3.9 h.", "r²SCAN+U relaxation, 4 runs (spin-polarised): from 8 s (56 atoms, 98 k-points, 2 steps) to 19 s (56 atoms, 40 k-points, 9 steps) on one H100 GPU, summing to 58 s.", "r²SCAN+U single point, with its SCF unconverged (56 atoms, 16 k-points, spin-polarised): 8.7 min on 4 vCPUs (AMD EPYC 9R45).", "r²SCAN+U single point, with its SCF unconverged (56 atoms, 60 k-points, spin-polarised, light settings): 30 min on 16 vCPUs (Intel Xeon).", "r²SCAN+U single point, 2 runs (56 atoms, spin-polarised): 9.8 min (60 k-points, light settings) and 11 min (16 k-points) on 16 vCPUs.", "r²SCAN+U single point (56 atoms, 60 k-points, spin-polarised, light settings): 18 min on 32 vCPUs (AMD EPYC).", "r²SCAN+U search for the lowest filling of the orbitals, 2 runs (56 atoms, 9 k-points, spin-polarised, light settings): 7.0 to 95 min each on 4 vCPUs.", "r²SCAN+U single point with band energies (56 atoms, 84 k-points, bands at 131 k-points, spin-polarised): 4.1 min on 16 vCPUs (AMD EPYC).", "r²SCAN+U single point with band energies, 2 runs (56 atoms, 84 k-points, spin-polarised): 10 s (bands at 15 k-points) and 11 s (bands at 44 k-points) on one H100 GPU.", "Together these used 241 vCPU-hours and 78 s of an H100."]}}